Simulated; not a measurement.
{"conductor": "NiSi2 (fluorite)", "boundary": "Σ13 (431)[-111] symmetric tilt boundary", "disorientation_deg": 27.8, "series": ["The resistance of grain boundaries in NiSi2 (fluorite): symmetric tilt about [-111]", "The resistance of the Σ13 (431)[-111] symmetric tilt boundary in cubic conductors"], "method": "Landauer transmission at zero bias between two semi-infinite perfect crystals, from plane-wave PAW DFT in our DFT code, in r²SCAN, PBEsol and LAK (the meta-GGA of Lebeda, Aschebrock and Kümmel), all on one structure. The junction's potential comes from a slab of 276 atoms, with about 15 Å or more of each crystal, k-points that span 57 Å or more, Fermi–Dirac occupations at 300 K and no search for lower electronic states. Each crystal's potential comes from a bulk run of its own. The plane waves fade out smoothly around 480 eV in r²SCAN, 360 eV in PBEsol and 570 eV in LAK. The conductance per area, G, is averaged over the electrons' energies at 300 K, with the atoms at rest, and is summed over 717 inequivalent k-points in r²SCAN, which the program refined. With G₁ and G₂ the perfect crystals' ballistic conductances, the specific resistance is 1/G − (1/G₁ + 1/G₂)/2, a formula that takes the arriving electrons' directions to be randomised. 1 fΩ m² is 10⁻¹⁵ Ω m². In r²SCAN, PBEsol and LAK we left out the program's second self-consistent run, at 300 K and on refined k-points.", "structure_found_by": "The clean boundary is flat, ordered and at 0 K. 5,134 trials on interatomic potentials, ranked by the learned potential PET-MAD, proposed its forms, at the crystal's own composition. r²SCAN relaxed the best in a periodic bicrystal, whose boundaries are about 13 Å apart, and this is the lowest that ended soundly, or the simplest that ties with it. It was then set between two perfect crystals at r²SCAN's lattice, which were held at the offset of that bicrystal's grains, and r²SCAN relaxed the 19 Å between them again, in a slab with about 7 Å or more of each.", "tests": "On 15 ordered grain boundaries in 11 conductors, 25 Å of each crystal in the slab changed the resistance by at most 0.5%. Relaxing a region about 10 Å thicker around each of those boundaries changed its resistance by at most 2%. As a second code, SIESTA with TBtrans repeated 200 of our smaller ordered boundaries in PBEsol, on the same structures and by the same formula. Of those, 95 had a guest, and 183 were drawn at random. It gave no result on 2 more. Our DFT code's whole resistance differed from SIESTA's by a median 1.3%, and by at most 20%.", "lab_check": "We found no usable measurement of the resistance of a boundary or fault in such a compound. On elemental metals' clean boundaries this method missed its lab check, as in earlier studies, since real polycrystals resisted up to several times as much.", "results": {"r²SCAN": {"specific_resistance_fOhm_m2": 3.8, "conductance_per_fOhm_m2": 0.178, "perfect_crystal's_ballistic_conductance_per_fOhm_m2": 0.55, "percent_of_channels_reflected": 67.6, "program's_estimate_of_the_k_sum's_error_in_the_conductance_percent": 0.8}, "PBEsol": {"specific_resistance_fOhm_m2": 3.23, "conductance_per_fOhm_m2": 0.2028, "perfect_crystal's_ballistic_conductance_per_fOhm_m2": 0.587, "percent_of_channels_reflected": 65.5, "program's_estimate_of_the_k_sum's_error_in_the_conductance_percent": 0.8}, "LAK": {"specific_resistance_fOhm_m2": 4.24, "conductance_per_fOhm_m2": 0.1632, "perfect_crystal's_ballistic_conductance_per_fOhm_m2": 0.529, "percent_of_channels_reflected": 69.2, "program's_estimate_of_the_k_sum's_error_in_the_conductance_percent": 0.8}}, "range_across_methods_as_percent_of_their_mean": 26.9, "resistivity_that_one_such_boundary_across_a_line_every_10_nm_would_add_uOhm_cm": {"r²SCAN": 38.0, "PBEsol": 32.3, "LAK": 42.4}, "copper_calculated_likewise": {"boundary": "Σ5 (210)[001] symmetric tilt boundary", "specific_resistance_fOhm_m2": {"r²SCAN": 0.142, "PBEsol": 0.14, "LAK": 0.146}, "this_boundary's_over_that": {"r²SCAN": 27, "PBEsol": 23, "LAK": 29}}, "the_boundary": {"about": "In r²SCAN, for the clean boundary in the periodic bicrystal. A bond joins unlike atoms within 2.92 Å. An atom is disturbed if its neighbours lie, as a root mean square, over a tenth of the shortest bond from their places in either grain.", "lattice_constants_A": [5.386, 5.386, 5.386], "energy_J_m2": 0.985, "excess_volume_A3_per_A2": 0.37, "repeat's_area_A2": 74.0, "the_boundary's_plane_is": "no mirror or glide plane", "disturbed_atoms_per_nm2": 56.8, "net_bonds_missing_per_nm2": 12.2, "shortest_distances_A": {"bicrystal": {"Ni–Ni": 2.72, "Ni–Si": 2.2, "Si–Si": 2.3}, "bulk": {"Ni–Ni": 3.81, "Ni–Si": 2.33, "Si–Si": 2.69}}}, "its_electrons": {"method": "r²SCAN", "percent_reflected_at_0.15_eV_below_the_Fermi_level_at_it_and_0.15_eV_above": [67, 67, 69], "least_and_most_Bader_charge_e": {"between_the_crystals": {"Si": [0.24, 0.61], "Ni": [-1.28, -0.66]}, "in_the_lower_crystal": {"Si": 0.49, "Ni": -0.99}}}, "structure": {"repeat_in_the_plane_A": [[9.329, 0.0, 0.0], [3.1097, 7.9281, 0.0]], "lower_crystal": {"fills_the_heights_below_A": 3.544, "vectors_A": [[3.1097, 7.9281, 0.0], [-9.329, 0.0, 0.0], [-3.1097, 2.1345, 0.5282]], "atoms_A": [["Ni", 3.098, 6.281, 6.449], ["Si", 3.876, 6.891, 8.561], ["Si", 5.431, 8.111, 12.787]]}, "atoms_between_A": [["Si", 5.445, 3.537, 3.81], ["Si", 10.111, 3.538, 3.793], ["Ni", 3.114, 3.534, 3.817], ["Si", 2.338, 5.666, 4.338], ["Si", 6.997, 5.662, 4.337], ["Ni", 9.328, 5.667, 4.341], ["Si", 8.549, 7.802, 4.859], ["Si", 3.886, 7.791, 4.862], ["Ni", 6.215, 7.789, 4.873], ["Si", 2.35, 2.003, 5.399], ["Si", 7.005, 2.006, 5.385], ["Ni", 9.346, 2.009, 5.361], ["Si", 8.571, 4.137, 5.928], ["Si", 3.904, 4.129, 5.927], ["Ni", 6.238, 4.13, 5.923], ["Si", 5.46, 6.258, 6.467], ["Si", 10.126, 6.272, 6.45], ["Ni", 3.125, 6.259, 6.45], ["Si", 8.561, 0.476, 6.932], ["Ni", 6.232, 0.48, 6.954], ["Si", 3.907, 0.468, 6.983], ["Si", 10.146, 2.628, 7.471], ["Ni", 3.148, 2.597, 7.502], ["Si", 5.465, 2.617, 7.533], ["Si", 7.036, 4.746, 8.033], ["Ni", 9.372, 4.745, 8.026], ["Si", 2.384, 4.729, 8.075], ["Si", 8.573, 6.859, 8.525], ["Ni", 6.245, 6.866, 8.567], ["Si", 3.928, 6.889, 8.558], ["Ni", 9.328, 1.113, 8.979], ["Si", 7.01, 1.106, 9.065], ["Si", 2.343, 1.098, 9.096], ["Ni", 6.3, 3.229, 9.6], ["Si", 8.645, 3.242, 9.665], ["Si", 3.909, 3.23, 9.677], ["Ni", 3.22, 5.384, 10.124], ["Si", 10.223, 5.354, 10.168], ["Si", 5.508, 5.311, 10.247], ["Si", 11.646, 7.471, 10.498], ["Ni", 9.313, 7.487, 10.569], ["Si", 7.035, 7.431, 10.677], ["Si", 0.783, 1.729, 11.115], ["Ni", 3.115, 1.669, 11.158], ["Si", 5.375, 1.709, 11.172], ["Si", 7.241, 3.903, 11.682], ["Ni", 9.546, 3.891, 11.705], ["Si", 8.688, 5.982, 12.347], ["Ni", 6.316, 5.875, 12.372], ["Si", 3.912, 5.751, 12.404], ["Si", 2.27, -0.013, 12.443], ["Ni", 0.056, 0.028, 12.467], ["Si", 7.126, 0.182, 12.576], ["Si", 2.266, 3.401, 12.826], ["Si", 6.482, 2.331, 13.18], ["Ni", 3.072, 1.458, 13.866], ["Si", 0.775, 1.598, 13.907], ["Si", 7.082, 7.228, 14.22], ["Ni", 9.371, 6.949, 14.328], ["Si", 11.685, 7.078, 14.359], ["Si", 5.601, 5.026, 14.525], ["Ni", 3.209, 4.937, 14.553], ["Si", 10.145, 4.81, 14.543], ["Si", 4.053, 2.88, 15.275], ["Si", 8.651, 2.896, 15.291], ["Ni", 6.363, 2.915, 15.313], ["Si", 7.005, 0.696, 15.805], ["Si", 2.382, 0.742, 15.865], ["Ni", 9.367, 0.678, 15.951], ["Si", 3.951, 6.44, 16.248], ["Ni", 6.25, 6.509, 16.316], ["Si", 8.597, 6.481, 16.369], ["Si", 2.438, 4.364, 16.739], ["Si", 7.093, 4.412, 16.851], ["Ni", 9.448, 4.371, 16.924], ["Si", 5.504, 2.251, 17.345], ["Si", 10.164, 2.24, 17.433], ["Ni", 3.174, 2.261, 17.439], ["Si", 3.919, 0.105, 17.893], ["Si", 8.566, 0.095, 17.964], ["Ni", 6.236, 0.11, 17.959], ["Ni", 3.173, 5.883, 18.409], ["Si", 5.497, 5.892, 18.414], ["Si", 10.172, 5.909, 18.447], ["Ni", 6.283, 3.765, 18.958], ["Si", 8.614, 3.759, 18.98], ["Si", 3.943, 3.77, 18.978], ["Si", 2.374, 1.64, 19.51], ["Si", 7.036, 1.637, 19.506], ["Ni", 9.365, 1.625, 19.546], ["Si", 3.921, 7.412, 20.01], ["Si", 8.579, 7.425, 20.04], ["Ni", 6.251, 7.422, 20.015], ["Si", 7.04, 5.296, 20.543], ["Si", 2.377, 5.286, 20.532], ["Ni", 9.372, 5.297, 20.564], ["Si", 10.139, 3.164, 21.097], ["Si", 5.477, 3.166, 21.068], ["Ni", 3.148, 3.162, 21.101], ["Si", 3.909, 1.02, 21.608], ["Si", 8.573, 1.027, 21.628], ["Ni", 6.241, 1.033, 21.616], ["Si", 10.129, 6.828, 22.144], ["Si", 5.465, 6.828, 22.13], ["Ni", 3.131, 6.816, 22.128], ["Si", 3.914, 4.691, 22.679], ["Si", 8.577, 4.695, 22.669], ["Ni", 6.246, 4.696, 22.65]], "upper_crystal": {"fills_the_heights_above_A": 22.931, "vectors_A": [[-3.1097, -7.9281, 0.0], [9.329, 0.0, 0.0], [3.1097, -2.1345, 0.5282]], "atoms_A": [["Ni", 9.34, 1.647, 19.498], ["Si", 8.563, 1.037, 21.611], ["Si", 7.008, -0.183, 25.836]]}}, "run_times": ["r²SCAN relaxation between two leads, in our DFT code (186 atoms): 167 s on 32 vCPUs (AMD EPYC).", "r²SCAN transmission in our DFT code, in which at least one calculation stopped for want of memory: 1,620 s on 32 vCPUs (Intel Xeon).", "r²SCAN transmission in our DFT code (276 atoms): 421 s on one H100.", "PBEsol transmission in our DFT code (276 atoms): 3,491 s on 32 vCPUs (AMD EPYC).", "LAK transmission in our DFT code, in which at least one calculation stopped for want of memory: 1,039 s on 32 vCPUs (Intel Xeon).", "LAK transmission in our DFT code (276 atoms): 612 s on one H100."]}